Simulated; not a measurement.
{"formula": "Li4Co3Sn3Sb2O16", "space_group": "Cm", "property": "relaxed structure and formation energy", "method": {"name": "r²SCAN+U (U = 2.3 eV on Co)", "program": "dft", "known_error": "On oxides and halides with a U in our tests, it missed measured formation enthalpies by 0.03 eV per atom and volumes by 1% on average. Its competing phases and elements may have used any of our builds. Put on one zero, their energies agreed within 0.13 meV per atom in nine of ten, but about one magnetic run in fifty ended in another state."}, "notes": ["A learned potential took the relaxation's first steps, and DFT finished it. No distortion of lower symmetry was looked for, except any that an order of spins or orbitals brings, so the crystal may be unstable against one.", "The values with spin–orbit coupling rest on a further run, with no atom moved and the spins started along c. All the others leave it out.", "The hull is built from a list of measured and predicted phases of these elements, in the same method. Most of those were relaxed by a learned potential and then loosely by DFT, which in a few left the potential's cell as it was.", "The energies of the metals with a U, and of O₂, F₂ and Cl₂, each have a shift that is fitted to measured formation enthalpies.", "A label such as Li1 counts that element's sites, in the structure's order.", "Our list of phases has no other structure of this formula, so none was compared.", "Its gap is called direct or indirect in the zone of the magnetic cell, which is twice as large as the crystal's primitive cell and folds its bands.", "In our tests on oxides, the gap in r²SCAN with a U missed measured ones by 0.5 eV on average, and was about as often too wide as too narrow.", "r²SCAN+U can choose the wrong magnetic order, or give one to a crystal that really has none."], "caution": "Some of these results are doubtful; see the notes after them.", "structure": {"cell": {"a": 10.64, "b": 6.082, "c": 9.657, "beta": 90.89}, "sites": [["Li", "2a", 0, 0, 0], ["Li", "2a", 0.0852, 0, 0.542], ["Li", "2a", 0.3378, 0, 0.6007], ["Li", "2a", 0.6632, 0, 0.0857], ["Co", "2a", 0.1619, 0, 0.2764], ["Co", "4b", 0.0747, 0.2593, 0.7868], ["Sn", "2a", 0.8222, 0, 0.7794], ["Sn", "4b", 0.4058, 0.2483, 0.2884], ["Sb", "2a", 0.3194, 0, 0.0043], ["Sb", "2a", 0.6517, 0, 0.5126], ["O", "2a", 0.1584, 0, 0.9083], ["O", "2a", 0.3277, 0, 0.3968], ["O", "2a", 0.4725, 0, 0.1532], ["O", "2a", 0.512, 0, 0.6424], ["O", "2a", 0.6654, 0, 0.8885], ["O", "2a", 0.8119, 0, 0.3919], ["O", "2a", 0.9877, 0, 0.1889], ["O", "2a", 0.9894, 0, 0.6944], ["O", "4b", 0.0753, 0.2511, 0.4009], ["O", "4b", 0.2342, 0.276, 0.6368], ["O", "4b", 0.2558, 0.2224, 0.1485], ["O", "4b", 0.4036, 0.2455, 0.9065]], "relaxed_in": "r²SCAN+U (U = 2.3 eV on Co)", "before_relaxation": {"source": "a calculated one from the Alexandria database", "space_group": "Cm", "cell": {"a": 10.76, "b": 6.157, "c": 9.797, "beta": 90.81}, "sites": [["Li", "2a", 0, 0, 0], ["Li", "2a", 0.083, 0, 0.5402], ["Li", "2a", 0.3373, 0, 0.6014], ["Li", "2a", 0.6629, 0, 0.086], ["Co", "2a", 0.1629, 0, 0.2762], ["Co", "4b", 0.0759, 0.2582, 0.7869], ["Sn", "2a", 0.8221, 0, 0.7799], ["Sn", "4b", 0.406, 0.248, 0.2884], ["Sb", "2a", 0.3201, 0, 0.0044], ["Sb", "2a", 0.6515, 0, 0.5139], ["O", "2a", 0.159, 0, 0.9078], ["O", "2a", 0.3267, 0, 0.3969], ["O", "2a", 0.4737, 0, 0.1532], ["O", "2a", 0.5123, 0, 0.645], ["O", "2a", 0.6644, 0, 0.8875], ["O", "2a", 0.8129, 0, 0.3928], ["O", "2a", 0.9896, 0, 0.1902], ["O", "2a", 0.9906, 0, 0.697], ["O", "4b", 0.0759, 0.25, 0.4016], ["O", "4b", 0.2342, 0.275, 0.6371], ["O", "4b", 0.2554, 0.222, 0.1487], ["O", "4b", 0.4053, 0.2457, 0.907]]}}, "values": {"formation_energy_eV_per_atom": -1.825, "energy_above_hull_meV_per_atom": 31, "band_gap_eV": 1.23, "gap_is_direct": false, "least_direct_gap_eV": 1.25, "density_g_per_cm3": 5.63, "volume_Å3_per_atom": 11.16, "magnetic_order": "antiferromagnetic", "kind_of_order_is_decided_in_this_method": true, "net_moment_μB_per_formula_unit": 0.0, "formation_energy_with_spin_orbit_eV_per_atom": -1.819, "band_gap_with_spin_orbit_eV": 1.23, "dimensions_of_bonding": 3, "is_polar": true, "nearest_neighbours_Å": {"Li–O": 1.8, "Sb–O": 1.93, "Sn–O": 1.97, "Co–O": 2.0}, "neighbours": {"Li1 and Li3": "4 O at 1.83 to 2.06 Å [LiO₄, with angles of 98 to 123°]", "Li2": "5 O (1 at 1.80, 2 at 2.05 and 2 at 2.48 Å) [distorted LiO₅ square pyramid; 1 more O at 2.96 Å]", "Li4": "4 O (1 at 1.90, 2 at 2.04 and 1 at 2.14 Å) [LiO₄ tetrahedron, uneven bonds]", "Co1 and Co2": "6 O at 2.00 to 2.25 Å [CoO₆ octahedron, uneven bonds, angles 77 to 101°]", "Sn1 and Sn2": "6 O at 1.97 to 2.15 Å [SnO₆ octahedron, angles 79 to 99°]", "Sb1 and Sb2": "6 O at 1.93 to 2.16 Å [SbO₆ octahedron, uneven bonds, angles 79 to 100°]", "O1 and O4": "1 Li at 1.89 to 1.92 Å, 1 Sb at 1.93 to 1.96 Å and 2 Co at 2.12 to 2.15 Å", "O2 and O7": "1 Li at 1.83 to 1.97 Å, 2 Sn at 2.01 to 2.02 Å and 1 Co at 2.02 to 2.10 Å", "O3": "2 Sn at 2.13 Å, 1 Li at 2.14 Å and 1 Sb at 2.16 Å", "O5 and O8": "1 Li at 1.80 to 1.90 Å, 1 Sn at 1.97 to 1.99 Å and 2 Co at 2.00 to 2.02 Å", "O6": "1 Sb at 2.08 Å and 2 Sn at 2.09 Å", "O9, O11 and O12": "1 Sb at 1.99 to 2.06 Å, 1 Li at 2.04 to 2.06 Å, 1 Sn at 2.08 to 2.15 Å and 1 Co at 2.10 to 2.17 Å", "O10": "1 Sb at 2.01 Å, 2 Li at 2.04 and 2.48 Å, 1 Sn at 2.14 Å and 1 Co at 2.25 Å"}, "shortest_distances_of_other_pairs_Å": {"Li–Co": 2.7, "Li–Li": 2.74, "Li–Sn": 2.83, "Co–Co": 2.93, "Co–Sn": 3.0, "Sn–Sn": 3.02, "Sn–Sb": 3.13, "Li–Sb": 3.14, "Co–Sb": 3.14}, "lowest_mixture_of_other_formulas": [{"formula": "Li3Co2SbO6", "space_group": "Fddd", "share_of_atoms": 0.476, "formation_energy_eV_per_atom": -1.832, "structure_is_from": "our own calculations"}, {"formula": "SnO2", "space_group": "P4_2/mnm", "share_of_atoms": 0.321, "formation_energy_eV_per_atom": -1.968, "structure_is_from": "the Materials Project"}, {"formula": "LiSbO3", "space_group": "Pnna", "share_of_atoms": 0.119, "formation_energy_eV_per_atom": -1.942, "structure_is_from": "the Materials Project"}, {"formula": "Co7Sb2O12", "space_group": "C2/c", "share_of_atoms": 0.083, "formation_energy_eV_per_atom": -1.435, "structure_is_from": "the Materials Project"}], "energy_above_that_mixture_meV_per_atom": 31}, "notes_on_the_results": {"notes": ["Through its 4 to 5 O, each Li shares edges with 0 to 1 Li, 0 to 3 Co, 0 to 1 Sn and 0 to 2 Sb, and corners with 0 to 5 Co, 2 to 5 Sn and 0 to 3 Sb. Through its 6 O, Co1 shares edges with 1 Li, 4 Sn and 1 Sb, and corners with 4 Li and 2 Sb. Through its 6 O, Co2 shares edges with 2 Li, 2 Co, 2 Sn and 1 Sb, and corners with 3 Li and 2 Sb. Through its 6 O, Sn1 shares edges with 1 Li, 4 Co and 1 Sb, and corners with 6 Li and 2 Sb. Through its 6 O, Sn2 shares edges with 2 Co, 2 Sn and 1 Sb, and corners with 5 Li and 2 Sb. Through its 6 O, Sb1 shares edges with 1 Co and 2 Sn, and corners with 6 Li, 4 Co and 2 Sn. Through its 6 O, Sb2 shares edges with 2 Li, 2 Co and 1 Sn, and corners with 3 Li, 2 Co and 4 Sn.", "The formation energy is relative to bcc Li, Co's fitted energy, grey Sn, rhombohedral Sb and O₂'s fitted energy.", "Occupations of the d shells' natural orbitals, out of 1 for each spin, with U = 2.3 eV on Co: Co1, majority 1.00 × 4, 0.99 and minority 0.99 × 2, 0.13 × 2, 0.03; Co2, majority 1.00 × 3, 0.99 × 2 and minority 0.99 × 2, 0.16, 0.09, 0.04.", "The electrons with a U may settle in several states, and this is the lowest that a search found in this cell."]}, "run_times": {"relaxation_and_ground_state": ["The learned potential PET-OMat, first guess at the structure, which DFT may not use (28 atoms): 9 s on 4 vCPUs (AMD EPYC).", "r²SCAN+U single point, 23 runs (spin-polarised): from 9 s (28 atoms, 32 k-points, light settings) to 2.1 min (56 atoms, 60 k-points) on 16 vCPUs, summing to 14 min.", "r²SCAN+U single point (28 atoms, 30 k-points, light settings): 27 s on 4 vCPUs (Intel Xeon).", "r²SCAN+U search for the lowest filling of the orbitals (28 atoms, 9 k-points, spin-polarised, light settings): 12 min on 4 vCPUs (Intel Xeon).", "r²SCAN+U search for the lowest filling of the orbitals (56 atoms, 4 k-points, spin-polarised, light settings): 86 s on 16 vCPUs (Intel Xeon).", "r²SCAN+U relaxation, 3 runs (spin-polarised): from 73 s (28 atoms, 30 k-points, 6 steps) to 92 s (56 atoms, 18 k-points, 7 steps) on 16 vCPUs (Intel Xeon), summing to 4.2 min.", "r²SCAN+U single point with band energies, 3 runs (56 atoms, spin-polarised): from 35 s (12 k-points, bands at 13 k-points) to 5.4 min (60 k-points, bands at 79 k-points) on 16 vCPUs, summing to 8.8 min.", "r²SCAN+U+SOC single point with band energies (56 atoms, 12 k-points, bands at 13 k-points): 3.5 min on 16 vCPUs (Intel Xeon).", "Together these used 9.4 vCPU-hours."]}}